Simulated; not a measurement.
{"formula": "ErPd3S4", "space_group": "Pm-3n", "property": "plasma frequency and Fermi velocity", "method": {"name": "r²SCAN", "program": "Our DFT code and BoltzTraP2 26.3.1", "known_error": "In our tests on 28 metals, its plasma frequencies missed the measured ones by 13% in the median and were mostly too high, most of all in the magnets Fe and FeSn, at 1.7 and 2.6 times the measured."}, "notes": ["BoltzTraP2 interpolated the bands from 3311 irreducible k-points. The sums over the Fermi surface are at 300 K, without spin–orbit coupling. The plasma frequency is Drude's, unscreened. All electrons are taken to have one mean free path λ, which isn't calculated. Correlations that make electrons heavier are left out.", "The remaining notes are on the crystal's structure and ground state.", "Er is calculated as trivalent, with its 4f electrons held in the core, so their moment and levels are left out. Its PAW file is pslibrary's, regenerated with an added f projector that was set by agreement with VASP."], "structure": {"cell": {"a": 6.651}, "sites": [["Er", "2a", 0, 0, 0], ["Pd", "6c", 0.25, 0, 0.5], ["S", "8e", 0.25, 0.25, 0.25]], "relaxed_in": "r²SCAN", "starting_structure": "a calculated one from the Materials Project"}, "values": {"plasma_frequency_eV": 2.51, "rms_fermi_velocity_1e5_m_per_s": 3.01, "resistivity_times_mean_free_path_1e-16_ohm_m2": 27.7}, "ground_state": {"method": "r²SCAN", "program": "our DFT code", "energy_above_hull_meV_per_atom": 18, "magnetic_order_without_4f_moments": "none"}, "notes_on_the_results": {"notes": ["On their own k-mesh, these sums have 0.49 states per eV and atom at the Fermi level."]}, "run_times": {"this_property": ["Our DFT code, r²SCAN single point with band energies (16 atoms, 256 k-points, bands at 19 k-points): 23 s on 4 vCPUs (AMD EPYC).", "Our DFT code, r²SCAN single point with band energies, 16 runs (16 atoms, 256 k-points): from 8 s (bands at 40 k-points) to 60 s (bands at 827 k-points) on 16 vCPUs (AMD EPYC), summing to 8.6 min.", "BoltzTraP2, band interpolation and Boltzmann transport, 6 runs (16 atoms, 6 bands): from 3 s (19 irreducible k-points) to 27 s (1,240 irreducible k-points) on 4 vCPUs, summing to 50 s.", "BoltzTraP2, band interpolation and Boltzmann transport (16 atoms, 6 bands, 3,311 irreducible k-points): 2.5 min on 32 vCPUs (AMD EPYC).", "Together these used 3.7 vCPU-hours."]}}